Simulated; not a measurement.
{"formula": "Ba2CeInSe5", "space_group": "Cmc2_1", "property": "orbital make-up of the electronic states", "method": {"name": "r²SCAN+rVV10, with Löwdin's projections of the states", "program": "our DFT code", "known_error": "In our tests on 61 crystals, our DFT code and VASP agreed within 0.05 eV on a centre and 1 point on a share nine times in ten, but another choice of orbitals often changes a share by 10 to 60% of itself, and typically moves a centre by 0.1 eV, or by 0.3 for an early metal's d and 0.7 for a metal's p."}, "notes": ["Our DFT code projects the states on free atoms' orbitals, made orthogonal by Löwdin's method, and our own script averages over energy, so counts and shares are approximate.", "A shell's centre is the mean energy of the middle 80% of its filled states, over all its element's atoms, and its marks are the means around their 10% and 90% points. Its count includes its share of the bonds, so a formally empty shell has one too.", "Energies are from the valence-band top, and states are counted down to −12 eV, or −17 for Ba 5p, Ce 5d, In 5s, In 5p and Se 4p. A shell may have gaps between its marks, so its centre is a mean and needn't be a level. Weight in a distant band can pull a mark far out, and the centre too.", "The shares of the highest filled and the lowest empty state are means over any states that are degenerate with them. Those within 0.3 eV can differ, since a flatter band nearby can outweigh that state.", "The rest of the states lies in shells that aren't named, such as most elements' outer s, or in no orbital, as between the atoms. Most metals' empty p shells aren't projected on, so their neighbours' counts and shares take in part of that weight.", "The empty d shell of Ba is projected on for the shares, and not for the counts.", "The d shells of Ba and Ce are wide enough to take in part of the neighbours' states, so their weight in the filled states can be too high.", "These states are calculated without spin–orbit coupling, which would split Ba 5p, Ce 4f, In 5p and Se 4p.", "The remaining notes are on the crystal's structure and ground state.", "r²SCAN leaves the 4f electron of trivalent Ce at the Fermi level, which can make an insulator a metal. A partly filled 4f shell has several states in r²SCAN, and a calculation can end in one that is up to 0.1 eV per atom above the lowest.", "Beside the open 4f shell of trivalent Ce, Eu or Yb, the gap in r²SCAN+rVV10 usually opens at the 4f levels, and was 4 to 8 times too narrow in our tests on five oxides.", "r²SCAN+rVV10 can choose the wrong magnetic order, or give one to a crystal that really has none."], "caution": "The crystal's structure or ground state is in some doubt; see the notes after the results.", "values": {"filled_shells": {"Ba 5p": {"electrons_per_atom": 6.0, "centre_eV": -13.47, "lower_mark_eV": -14.0, "upper_mark_eV": -12.4}, "Ce 5d": {"electrons_per_atom": 1.8, "centre_eV": null, "lower_mark_eV": null, "upper_mark_eV": -2.1}, "Ce 4f": {"electrons_per_atom": 1.2, "centre_eV": -0.26, "lower_mark_eV": -2.1, "upper_mark_eV": 0.0}, "In 5s": {"electrons_per_atom": 1.0, "centre_eV": -7.08, "lower_mark_eV": -13.6, "upper_mark_eV": -5.2}, "In 5p": {"electrons_per_atom": 1.6, "centre_eV": null, "lower_mark_eV": null, "upper_mark_eV": -2.9}, "Se 4p": {"electrons_per_atom": 4.9, "centre_eV": -2.78, "lower_mark_eV": -4.5, "upper_mark_eV": -1.8}}, "shares_within_0.3_eV_of_the_valence_band_top_percent": {"Ce 4f": 99}, "shares_within_0.3_eV_of_the_conduction_band_bottom_percent": {"In 5s": 37, "Se 4p": 28, "In 5p": 10, "Ba 5d": 5, "Ce 4f": 3, "Ce 5d": 2, "the rest": 15}, "shares_of_the_highest_filled_state_percent": {"Ce 4f": 100}, "shares_of_the_lowest_empty_state_percent": {"In 5s": 38, "Se 4p": 25, "In 5p": 9, "Ba 5d": 6, "Ce 5d": 2, "the rest": 20}, "other_spins_edge_below_the_valence_band_top_eV": 1.37, "other_spins_edge_above_the_conduction_band_bottom_eV": 0.02, "top_and_bottom_have_opposite_spins": true}, "structure": {"cell": {"a": 4.354, "b": 18.991, "c": 13.326}, "sites": [["Ba", "4a", 0, 0.1154, 0], ["Ba", "4a", 0, 0.1296, 0.3654], ["Ce", "4a", 0, 0.2095, 0.664], ["In", "4a", 0, 0.4494, 0.2452], ["Se", "4a", 0, 0.0458, 0.6338], ["Se", "4a", 0, 0.2911, 0.0171], ["Se", "4a", 0, 0.316, 0.3177], ["Se", "4a", 0, 0.3601, 0.6804], ["Se", "4a", 0, 0.4945, 0.9173]], "relaxed_in": "r²SCAN+rVV10", "starting_structure": "a calculated one from the Alexandria database"}, "ground_state": {"method": "r²SCAN+rVV10", "program": "our DFT code", "energy_above_hull_meV_per_atom": 0, "magnetic_order": "ferromagnetic", "kind_of_order_is_decided_in_this_method": false}, "notes_on_the_results": {"notes": ["Part of Ce 5d lies far down, among the s bands, which pull its lower mark down to −12.2 eV, and can pull its centre too, which comes out at −3.91 eV, so neither is given as a value.", "Part of In 5p lies far down, among the s bands, which pull its lower mark down to −13.7 eV, and can pull its centre too, which comes out at −6.23 eV, so neither is given as a value.", "The highest energy at which Ba 5p holds most of the states is −13.27 eV, with no empty range between that and the next filled states.", "The remaining notes are on the crystal's structure and ground state.", "The magnetic order is undecided, since the lowest states are too close to rank with confidence."]}, "run_times": {"this_property": ["Our DFT code, r²SCAN+rVV10 single point with density of states, 2 runs (18 atoms, 147 k-points, 845-point k-mesh for the density of states, spin-polarised): 15 to 16 min each on 16 vCPUs (Intel Xeon).", "Of these, the runs added for the analysis of the shells (methods run: r²SCAN+rVV10) used 4.2 vCPU-hours.", "Of these, the runs added for the analysis of the band edges (methods run: r²SCAN+rVV10) used 4.0 vCPU-hours.", "A calculation may also rest on runs that weren't added for it."]}}